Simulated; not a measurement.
{"formula": "Mg2SeS", "space_group": "R-3m", "property": "point defect", "of": {"defect": "F on Se's site"}, "method": {"name": "HSE06 supercell at one k-point, with the atoms held where r²SCAN left them after a search in PBEsol, and corrected for its size", "program": "VASP 6.6.1, with our DFT code for the band gap and the permittivities, and pydefect 0.10.1 for the correction"}, "notes": ["Charges from +1 to −1 were calculated, in a supercell of 48 atoms whose images lie 10.0 Å apart. There, at one mean-value k-point, away from Γ, VASP relaxed twelve defect structures with PBEsol, and then, with r²SCAN, the best at each charge that the defect held. A relaxation stops, often at its first step in the second functional, once it is predicted to gain under 4 meV more in the first or 8 meV in the second, and that gain is counted. One that runs out of steps may have up to 50 meV left. The size correction (after Kumagai and Oba) uses a static permittivity of 15.9 to 16.1 by axis.", "Only the nearest neighbours are listed, so longer bonds may be left out.", "The remaining notes are on the crystal's structure and ground state.", "The gap in r²SCAN is typically 20 to 30% too narrow, by our tests."], "caution": "Some of these results are doubtful; see the notes after them.", "structure": {"cell": {"a": 3.775, "c": 18.497}, "sites": [["Mg", "6c", 0, 0, 0.2469], ["Se", "3a", 0, 0, 0], ["S", "3b", 0, 0, 0.5]], "relaxed_in": "r²SCAN", "starting_structure": "a calculated one from the Alexandria database"}, "values": {"host_band_gap_eV": 2.89, "stable_charges": [1, 0], "transition_levels": [{"charges": "+1/0", "above_valence_band_eV": 2.88, "below_conduction_band_eV": 0.02, "kind": "shallow donor"}]}, "ground_state": {"method": "r²SCAN", "program": "our DFT code", "energy_above_hull_meV_per_atom": 19, "magnetic_order": "none"}, "notes_on_the_results": {"notes": ["VASP then ran HSE06 on three of the defect's structures and on the perfect cell, with the atoms held. Those are the states that were stable in r²SCAN or might become so, and the hybrid hasn't tested any other charge. The valence-band top is the perfect cell's highest level, moved by r²SCAN's step from its k-point to the true top, and the gap of 2.9 eV is HSE06's by our DFT code.", "As the Fermi level rises through the gap, the defect's charge goes from +1 to 0. (+1/0) is shallow: no deeper state of its electron was found, and a hydrogen-like model with a calculated band mass of 0.33 free-electron masses binds it by roughly 0.018 eV. No negative state was found to be stable in the gap (though −1 misses by only 0.02 eV).", "Counting from the valence-band top, the study from r²SCAN's energies, in the same gap, has (+1/0) shallow, about 0.018 eV from the conduction-band bottom by a hydrogen-like model.", "At a charge of +1, it has 3 Mg at 2.12 to 2.15 Å, where Se had 6 Mg at 2.70 Å (of which 3 Mg are now 3.49 Å away), and lies 0.8 Å off the site.", "A shallow level's depth isn't the hybrid's own, since the model takes its mass and permittivity from the study in r²SCAN. HSE06 often makes so wide a gap too narrow, by a few tenths of an eV or, in the widest, by over 2 eV, so levels may lie further from one edge or both than is given, and one just inside the true gap may be missed."], "on_the_method": {"known_error": "Twenty donors' levels were 0.13 eV from measured ones on average, but the eight deeper than 0.1 eV were 0.3 off and the worst 1.2."}}, "run_times": {"this_property": ["Our DFT code, r²SCAN single point (4 atoms, 108 k-points): 4 s on 4 vCPUs (Intel Xeon).", "Our DFT code, HSE06 single point (4 atoms, 108 k-points): 10 s on 16 vCPUs (Intel Xeon).", "Our DFT code, r²SCAN single point with band energies (4 atoms, 256 k-points, bands at 4 k-points): 6 s on 4 vCPUs (Intel Xeon).", "Our DFT code, r²SCAN DFPT Γ-point phonons, permittivity and Born charges with their ground state (4 atoms, 108 k-points, further k-points of its own for the field's response): 18 s on 4 vCPUs (AMD EPYC).", "pydefect, finite-size charge corrections, 12 runs: 2 to 3 s each on 4 vCPUs (AMD EPYC), summing to 31 s.", "Its runs, timed or not, include those on the perfect crystal, and the semilocal search for the defect's structures."]}}